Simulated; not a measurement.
{"formula": "MgP8N14", "space_group": "Cmcm", "property": "elastic stiffness", "method": {"name": "r²SCAN, from the stresses under strains of about 1% with the atoms relaxed, at 0 K", "program": "dft", "known_error": "In our tests of r²SCAN on semiconductors and insulators without moments, the bulk modulus was typically 6% from the measured one (167 crystals), and the shear modulus 4%, mostly too high (57)."}, "notes": ["The constants are the independent ones, in Voigt's notation, with x along a and y in the plane of a and b.", "The first three moduli are a polycrystal's, as Hill's means of Reuss's and Voigt's bounds, and they give the sound speeds and the Debye temperature. The hydrostatic bulk modulus is a single crystal's, in the limit of zero pressure. The minimum conductivity is Cahill's estimate of what vibrations alone would carry in the same solid fully disordered, at high temperature, and isn't the crystal's.", "An elastically stable crystal can still have unstable vibrations.", "The remaining notes are on the crystal's structure and ground state.", "The gap in r²SCAN is typically 20 to 30% too narrow, by our tests."], "structure": {"cell": {"a": 8.415, "b": 5.039, "c": 23.232}, "sites": [["Mg", "4a", 0, 0, 0], ["P", "16h", 0.1676, 0.1616, 0.1865], ["P", "16h", 0.1716, 0.4746, 0.0803], ["N", "8f", 0, 0.0494, 0.1702], ["N", "8f", 0, 0.4027, 0.5646], ["N", "8g", 0.2158, 0.2065, 0.25], ["N", "16h", 0.1889, 0.1717, 0.0574], ["N", "16h", 0.2012, 0.4535, 0.1534]], "relaxed_in": "r²SCAN", "starting_structure": "a calculated one from the Open Quantum Materials Database"}, "values": {"bulk_modulus_GPa": 124, "shear_modulus_GPa": 93.2, "young_modulus_GPa": 224, "poisson_ratio": 0.2, "elastically_stable": true, "elastic_constants_GPa": {"C11": 299, "C12": 81.8, "C13": 22.8, "C22": 263, "C23": 19.3, "C33": 311, "C44": 64.2, "C55": 65.0, "C66": 112}, "density_g_per_cm3": 3.16, "hydrostatic_bulk_modulus_GPa": 124, "bulk_modulus_bounds_GPa": [124, 125], "shear_modulus_bounds_GPa": [88.3, 98.2], "universal_anisotropy_index": 0.57, "bulk_over_shear_modulus": 1.33, "young_moduli_along_x_y_z_GPa": [273, 240, 308], "linear_compressibilities_along_x_y_z_per_TPa": [2.34, 2.87, 2.87], "longitudinal_sound_speed_km_per_s": 8.87, "transverse_sound_speed_km_per_s": 5.43, "mean_sound_speed_km_per_s": 6.0, "debye_temperature_K": 810, "minimum_lattice_thermal_conductivity_W_per_m_K": 2.3}, "ground_state": {"method": "r²SCAN", "program": "dft", "energy_above_hull_meV_per_atom": 0, "magnetic_order": "none"}, "run_times": {"this_property": ["r²SCAN relaxation in a fixed cell for the elastic constants, 7 runs (46 atoms, 48 k-points): from 18 s (4 steps) to 45 s (5 steps) on 16 vCPUs (AMD EPYC), summing to 4.0 min."]}}